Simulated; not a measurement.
{"formula": "HfRh", "space_group": "Pm-3m", "property": "surface energy and work function", "of": {"face": "(1 1 1)", "terminations": ["Rh, with Hf at 0.94 Å beneath it as cut", "Hf, with Rh at 0.94 Å beneath it as cut"]}, "method": {"name": "r²SCAN on a slab", "program": "dft", "known_error": "In our r²SCAN tests, work functions were 0.2 eV too low on average and up to 0.7 (37 faces of 16 crystals), and five elements' mean surface energies within 21% of measurement; compounds' are untested."}, "notes": ["The surface stress is rough: in our test on one face of a metal, it went from 0.8 to 1.9 N/m with the mesh and the thickness.", "The cut breaks 32.7 Hf–Rh (2.82 Å), 16.4 Hf–Hf (3.25 Å) and 16.4 Rh–Rh (3.25 Å) bonds per nm², for the two new faces together.", "The slab's two sides differ, so its energy and stress are their means, and any pair of numbers is in the order of the terminations.", "The slab is bare and stoichiometric. A learned potential (PET-OMat) chose its cut and starting positions, from which r²SCAN relaxed it, with its middle held. A reconstruction may have been missed, and no other thickness was tried.", "The values leave out spin–orbit coupling.", "The remaining notes are on the crystal's structure and ground state.", "A real form can lie above another if it is made at high pressure or temperature. DFT can also misrank two forms, as r²SCAN puts rutile above anatase, and hcp Co above bcc."], "structure": {"cell": {"a": 3.254}, "sites": [["Hf", "1a", 0, 0, 0], ["Rh", "1b", 0.5, 0.5, 0.5]], "relaxed_in": "r²SCAN", "starting_structure": "a measured one from the Crystallography Open Database", "slab": {"atoms": 16, "thickness_A": 15.0, "surface_cell": {"a": 4.6, "b": 4.6, "gamma": 60.0}}}, "values": {"mean_surface_energy_J_per_m2": 1.97, "work_function_eV": [4.27, 2.76], "mean_tensile_surface_stress_averaged_over_directions_N_per_m": 2.4, "outer_atoms_move_out_from_slab_middle_A": [{"Rh": -0.35}, {"Hf": -0.14}]}, "ground_state": {"method": "r²SCAN", "program": "dft", "energy_above_hull_meV_per_atom": 71, "magnetic_order": "none"}, "notes_on_the_results": {"notes": ["Another cut of this face gives 1.84 J/m².", "Another cut of this face gives 1.91 J/m².", "The remaining notes are on the crystal's structure and ground state.", "The crystal lies 71 meV per atom above another structure of this formula, one built by analogy with a form of ZrRh, in space group Cmcm."]}, "run_times": {"this_property": ["The learned potential PET-OMat, first guess at the structure, which DFT may not use (2 atoms): 7 s on 4 vCPUs (Intel Xeon).", "The learned potential PET-OMat, screening and relaxations of candidate slabs, 3 runs (at most 112 atoms): from 27 s (1 face) to 79 s (7 faces) on 16 vCPUs, summing to 2.2 min.", "r²SCAN relaxation in a fixed cell (14 atoms, 96 k-points, cell with vacuum, 4 steps): 36 s on 4 vCPUs (AMD EPYC 9R45).", "r²SCAN relaxation in a fixed cell, 5 runs (cell with vacuum): from 10 s (10 atoms, 144 k-points, 4 steps) to 54 s (32 atoms, 40 k-points, 5 steps) on 16 vCPUs (AMD EPYC), summing to 2.5 min.", "r²SCAN single point, 8 runs: from 16 s (2 atoms, 5,780 k-points) to 90 s (4 atoms, 2,940 k-points) on 4 vCPUs (Intel Xeon), summing to 7.5 min.", "r²SCAN single point, 3 runs (cell with vacuum): from 15 s (20 atoms, 144 k-points) to 1.8 min (32 atoms, 84 k-points) on 16 vCPUs, summing to 2.8 min.", "Together these used 2.5 vCPU-hours.", "These runs were for 6 cuts of its faces together."]}}